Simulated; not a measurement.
{"material": "amorphous Ti₄₉Nb₂₉Si₁₃Zr₉", "family": "amorphous metals", "design": {"base": "Ti", "second": "Si", "second_percent": 13, "third": "Zr", "third_percent": 9, "fourth": "Nb", "fourth_percent": 29}, "nominal_atomic_percent": {"Nb": 29.0, "Si": 13.0, "Ti": 49.0, "Zr": 9.0}, "method": "One cell of this glass, which learned potentials quenched from the melt and DFT then relaxed. One cell's values scatter about the glass's. So fast a quench leaves more disorder than a real glass has, and the composition may really crystallise or unmix. VASP then calculated the cells in r²SCAN at one k-point, without spin. A cell counts as relaxed if no force is over 0.15 eV/Å. For the moduli, our DFT code relaxed the atoms of this cell further, to a tolerance of 0.01 eV/Å, in r²SCAN at one k-point, at VASP's volume and with spin treated as in VASP. No atom moved by more than 0.07 Å. Our DFT code then relaxed the atoms again under each of six strains, at ±1%. A cell gives no moduli if an atom then moves by over 0.15 Å. One k-point is coarse for a metal, so a finer mesh could move the moduli either way. The moduli are Voigt's averages, an upper bound. Neighbours are counted within the mean of their solid-angle shells, and their means are over the atoms. The mean bond length averages each kind of bond's median. The formation energy is from the elements' crystals and molecules, whose runs had their own cutoff and k-meshes, with no correction.", "check_against_measurements": {"summary": "Against measurements on amorphous metals, this method's mean error, and its root-mean-square error in a change, were: density 3% high and 9% (31 cases); Young's modulus 9% low and 17% (58 cases, and 2 with no value). Over amorphous materials of all sorts, they were 1% high and 2% for 50 bond lengths, and 1% high and 13% for 53 coordination numbers. No formation energy or thermal conductivity was compared. Magnetisations were compared almost only for alloys rich in Fe, Co and Ni. The spins start parallel, so a dilute alloy can keep a moment here and really be no ferromagnet, as Co₄₅Y₅₅ did, with 0.12 T. Moduli for which DFT relaxed the atoms under strain, as here, weren't compared with measurements. In those that were, a learned potential proposed how the atoms shift, which relaxes them less fully, and so gives stiffer values. So this record's method is probably further below measured moduli, on average, than that comparison shows.", "properties": {"density": {"bar": "missed, with an error in a change of 9%, against a bar of 5.5% and 80% for predicting no change", "least_change_taken_as_resolved": "10%"}, "Young's modulus": {"bar": "unchecked", "least_change_taken_as_resolved": "22%"}}}, "atoms_in_the_cell": {"Nb": 28, "Si": 13, "Ti": 48, "Zr": 9}, "density_g_per_cm3": 5.843, "youngs_modulus_gpa": 92.794, "mean_coordination": 12.286, "mean_bond_length_angstrom": 2.941, "formation_energy_ev_per_atom": -0.112, "bulk_modulus_gpa": 129.383, "shear_modulus_gpa": 33.61, "failures": [], "structure_from_the_learned_potential": {"cubic_cell_side_angstrom": 12.011, "positions_angstrom": {"Nb": [[9.343, 2.843, 7.775], [0.716, 8.386, 7.292], [10.708, 2.275, 11.528], [9.131, 0.204, 1.342], [0.034, 11.683, 1.655], [8.99, 4.838, 0.653], [11.807, 8.831, 2.815], [10.079, 9.346, 0.502], [3.891, 11.935, 9.788], [6.419, 7.687, 9.434], [9.295, 7.358, 10.306], [9.321, 7.629, 2.886], [5.312, 11.625, 5.616], [6.169, 4.209, 0.611], [5.721, 4.294, 8.874], [10.87, 9.908, 9.237], [3.189, 10.511, 7.181], [8.158, 0.25, 4.241], [2.97, 11.932, 2.901], [8.508, 8.874, 7.955], [2.45, 9.239, 2.147], [3.28, 4.593, 0.9], [4.959, 4.464, 3.417], [3.344, 11.545, 0.308], [2.811, 4.091, 8.423], [0.999, 1.839, 3.514], [4.94, 2.029, 4.6], [7.108, 5.944, 2.973]], "Si": [[7.626, 10.766, 6.313], [0.913, 2.929, 10.074], [9.804, 4.905, 6.066], [4.441, 9.421, 9.183], [6.03, 1.672, 9.435], [2.997, 8.112, 6.036], [8.257, 2.402, 0.439], [6.117, 6.239, 7.159], [11.829, 6.153, 2.845], [10.665, 11.637, 11.265], [9.575, 10.266, 3.025], [7.316, 5.583, 10.662], [0.91, 5.978, 8.551]], "Ti": [[11.908, 3.862, 7.524], [3.532, 8.345, 11.461], [8.353, 5.498, 8.251], [10.612, 6.813, 7.834], [7.568, 10.323, 1.375], [8.257, 6.985, 5.613], [4.266, 2.242, 1.896], [1.595, 6.906, 1.047], [10.821, 4.913, 10.114], [1.845, 9.808, 9.409], [5.022, 9.611, 1.692], [1.232, 9.967, 4.851], [8.097, 3.247, 10.108], [11.302, 6.936, 5.164], [10.349, 2.365, 2.349], [8.406, 10.051, 10.628], [4.387, 1.785, 7.4], [11.907, 4.375, 0.995], [1.882, 1.327, 8.165], [3.787, 2.72, 10.684], [5.838, 11.984, 2.828], [5.797, 10.054, 11.194], [5.001, 6.862, 4.814], [11.895, 4.123, 4.581], [1.758, 5.723, 6.187], [4.351, 4.494, 6.3], [6.395, 11.146, 8.593], [0.384, 11.143, 7.339], [8.474, 0.658, 10.082], [4.45, 6.895, 1.972], [9.518, 4.87, 3.476], [2.075, 7.19, 3.848], [11.172, 1.201, 9.014], [1.82, 5.265, 10.837], [0.181, 7.598, 10.26], [7.307, 2.699, 2.805], [10.801, 6.793, 0.542], [11.918, 1.443, 6.254], [2.467, 0.392, 5.548], [11.096, 11.992, 4.162], [7.147, 1.463, 7.034], [9.635, 2.428, 5.072], [2.179, 4.413, 3.225], [9.546, 11.973, 7.36], [4.027, 9.623, 4.301], [4.677, 5.875, 11.018], [1.092, 0.342, 10.578], [2.258, 2.999, 5.748]], "Zr": [[1.615, 2.12, 0.739], [5.671, 8.881, 6.751], [7.004, 9.184, 3.999], [3.516, 6.977, 8.453], [7.184, 7.595, 0.502], [10.146, 9.579, 5.629], [7.152, 4.144, 5.598], [6.112, 0.841, 12.005], [0.824, 9.734, 11.922]]}}, "structure_relaxed_by_dft": {"cubic_cell_side_angstrom": 12.003, "positions_angstrom": {"Nb": [[9.353, 2.771, 7.868], [0.72, 8.362, 7.343], [10.696, 2.358, 11.44], [9.146, 0.249, 1.344], [0.04, 11.663, 1.735], [8.918, 4.882, 0.705], [11.79, 8.806, 2.86], [10.131, 9.389, 0.526], [3.975, 11.883, 9.73], [6.45, 7.679, 9.368], [9.301, 7.395, 10.414], [9.294, 7.657, 2.909], [5.184, 11.638, 5.645], [6.149, 4.182, 0.552], [5.72, 4.279, 8.838], [10.905, 9.97, 9.296], [3.164, 10.421, 7.144], [8.106, 0.302, 4.219], [2.903, 11.857, 2.791], [8.529, 9.121, 8.124], [2.487, 9.159, 2.169], [3.189, 4.482, 0.87], [5.038, 4.467, 3.303], [3.402, 11.502, 0.265], [2.797, 4.093, 8.426], [1.243, 1.99, 3.342], [4.842, 2.071, 4.509], [7.185, 5.94, 2.966]], "Si": [[7.564, 10.817, 6.291], [0.961, 2.813, 9.966], [9.798, 4.92, 6.098], [4.432, 9.364, 9.136], [6.042, 1.635, 9.417], [3.007, 8.034, 6.044], [8.267, 2.446, 0.461], [6.103, 6.211, 7.125], [11.831, 6.153, 2.924], [10.722, 11.71, 11.303], [9.624, 10.337, 3.083], [7.275, 5.589, 10.649], [0.871, 5.98, 8.599]], "Ti": [[11.827, 3.896, 7.582], [3.492, 8.402, 11.476], [8.36, 5.485, 8.266], [10.546, 6.952, 7.864], [7.608, 10.295, 1.428], [8.297, 7.057, 5.677], [4.242, 2.189, 1.801], [1.599, 6.835, 1.057], [10.765, 5.008, 10.108], [1.768, 9.882, 9.4], [5.072, 9.504, 1.704], [1.153, 9.811, 4.842], [8.038, 3.221, 10.126], [11.304, 6.953, 5.218], [10.307, 2.396, 2.33], [8.469, 10.088, 10.78], [4.421, 1.927, 7.365], [11.916, 4.31, 1.218], [1.976, 1.207, 8.097], [3.822, 2.67, 10.64], [5.781, 11.923, 2.86], [5.817, 10.003, 11.143], [5.064, 6.888, 4.756], [11.879, 4.038, 4.511], [1.656, 5.693, 6.228], [4.276, 4.576, 6.18], [6.381, 11.095, 8.591], [0.387, 11.153, 7.198], [8.514, 0.599, 9.912], [4.413, 6.768, 1.929], [9.535, 4.873, 3.491], [2.104, 7.108, 3.862], [11.208, 1.06, 9.001], [1.602, 5.134, 10.912], [0.166, 7.593, 10.315], [7.308, 2.696, 2.81], [10.817, 6.753, 0.609], [11.92, 1.583, 6.278], [2.326, 0.332, 5.422], [11.163, 0.101, 4.217], [7.099, 1.513, 7.035], [9.534, 2.416, 5.092], [2.331, 4.483, 3.355], [9.558, 0.145, 7.106], [4.018, 9.582, 4.297], [4.585, 5.845, 10.943], [1.247, 0.346, 10.559], [2.277, 2.982, 5.74]], "Zr": [[1.526, 2.047, 0.656], [5.709, 8.855, 6.718], [6.98, 9.221, 3.967], [3.476, 6.95, 8.475], [7.136, 7.581, 0.511], [10.113, 9.534, 5.674], [7.136, 4.143, 5.591], [6.199, 0.799, 11.987], [0.832, 9.724, 11.963]]}}, "run_times": ["tight r²SCAN relaxation in our DFT code, 6 runs (98 to 102 atoms): 28 to 71 s each on 16 vCPUs (AMD EPYC, Intel Xeon).", "r²SCAN relaxations in our DFT code at a strain of each sign, 33 runs (98 to 102 atoms): 58 to 223 s each on 16 vCPUs (AMD EPYC, Intel Xeon)."]}